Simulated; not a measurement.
{"formula": "RbNa2TaO4", "space_group": "I-42m", "property": "electric field gradients and quadrupole couplings", "method": {"name": "r²SCAN", "program": "dft", "known_error": "In our tests on 74 crystals, 83 quadrupole couplings of various elements lay typically 10% from the measured ones, and within 25% four times in five, though small ones can be far off."}, "notes": ["The gradients are for atoms at rest. Vzz is the tensor's principal value of largest size. A coupling is the size of eQVzz/h, for the isotope's tabulated quadrupole moment Q (Stone, IAEA, INDC(NDS)-0833, 2021).", "Spin–orbit coupling is left out, which can move the gradients at and beside Ta. In our tests it moved some heavy elements' by next to nothing, and Bi's in Bi₂Se₃ by over half.", "The remaining notes are on the crystal's structure and ground state.", "In a wide-gap oxide of Ti, V, Nb, Ta, Mo or W, the gap in r²SCAN is typically 0 to 15% below the measured edge of absorption, by our tests."], "values": {"sites": {"Rb": {"Vzz_1e21_V_per_m2": -0.46, "asymmetry": 0.0, "isotope": "87Rb", "quadrupole_coupling_size_MHz": 1.48, "highest_NQR_line_MHz": 0.742}, "Na": {"Vzz_1e21_V_per_m2": 1.96, "asymmetry": 0.0, "Vzz_axis": "along c", "isotope": "23Na", "quadrupole_coupling_size_MHz": 4.93, "highest_NQR_line_MHz": 2.47}, "Ta": {"Vzz_1e21_V_per_m2": -0.98, "asymmetry": 0.0, "isotope": "181Ta", "quadrupole_coupling_size_MHz": 74.9, "highest_NQR_line_MHz": 16.0}, "O": {"Vzz_1e21_V_per_m2": -0.61, "asymmetry": 0.18, "isotope": "17O", "quadrupole_coupling_size_MHz": 0.379, "highest_NQR_line_MHz": 0.113}}}, "structure": {"cell": {"a": 5.921, "c": 7.659}, "sites": [["Rb", "2a", 0, 0, 0], ["Na", "4d", 0, 0.5, 0.25], ["Ta", "2b", 0, 0, 0.5], ["O", "8i", 0.1815, 0.1815, 0.3605]], "relaxed_in": "r²SCAN", "starting_structure": "a calculated one from the Alexandria database"}, "ground_state": {"method": "r²SCAN", "program": "dft", "energy_above_hull_meV_per_atom": 35, "magnetic_order": "none"}, "run_times": {"this_property": ["r²SCAN single point with electric field gradients (8 atoms, 7×7×7 k-mesh): 8 s on 4 vCPUs (Intel Xeon)."]}}